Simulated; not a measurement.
{"formula": "AgHg2BS4", "space_group": "Pmn2_1", "property": "point defect", "of": {"defect": "Sr on Ag's site"}, "method": {"name": "r²SCAN supercell at one k-point, searched from several starting structures in PBEsol, corrected for its size, and set against HSE06's band edges", "program": "VASP 6.6.1, with our DFT code for the band edges and the permittivity, and pydefect 0.10.1 for the correction"}, "notes": ["Charges from +1 to −1 were calculated, in a supercell of 64 atoms whose images lie 12.1 Å apart. There, at one mean-value k-point, away from Γ, VASP relaxed ten defect structures with PBEsol, and then, with r²SCAN, the best at each charge that the defect held. A relaxation stops, often at its first step in the second functional, once it is predicted to gain under 4 meV more in the first or 8 meV in the second, and that gain is counted. One that runs out of steps may have up to 50 meV left. The size correction (after Kumagai and Oba) uses a static permittivity of 14 to 23 by axis.", "The band edges are HSE06's, by our DFT code, 1.6 eV apart. Aligned by the mean electrostatic potential, HSE06's valence-band top lies 0.43 eV below r²SCAN's, and its conduction-band bottom 0.23 eV above r²SCAN's, whose gap is 0.98 eV with the supercell's settings. These values leave out spin–orbit coupling, which narrows the ground state's gap by 0.02 eV. Unless it is said below, a deep level stays put while those edges move, so its depth changes by that edge's shift.", "Only the nearest neighbours are listed, so longer bonds may be left out.", "The remaining notes are on the crystal's structure and ground state.", "r²SCAN puts Cu's and Ag's filled d levels too high, so such a compound's gap is typically 0.6 to 1.1 eV too narrow, and can close."], "caution": "Some of these results are doubtful; see the notes after them.", "structure": {"cell": {"a": 7.796, "b": 6.621, "c": 6.456}, "sites": [["Ag", "2a", 0, 0.148, 0], ["Hg", "4b", 0.2432, 0.2992, 0.4694], ["B", "2a", 0, 0.8108, 0.4944], ["S", "2a", 0, 0.0816, 0.6084], ["S", "2a", 0, 0.8099, 0.1947], ["S", "4b", 0.2088, 0.6784, 0.5848]], "relaxed_in": "r²SCAN", "starting_structure": "a calculated one from the Alexandria database"}, "values": {"stable_charges": null, "transition_levels": null, "formation_energy_with_fermi_level_at_valence_band_top_eV": null, "formation_energy_with_fermi_level_in_mid_gap_eV": null}, "ground_state": {"method": "r²SCAN", "program": "our DFT code", "energy_above_hull_meV_per_atom": 29, "magnetic_order": "none"}, "notes_on_the_results": {"notes": ["The defect's levels aren't settled, since at a charge of −1 the whole cell rearranged. Started from the same rearrangement, the perfect supercell gains nothing that matters in PBEsol, so the rearrangement is the defect's own, and reaches too far for this cell.", "The study goes on without counting those runs of the defect, so none of the numbers below is settled. That leaves no calculated state at a charge of −1, though one there may be stable. It may lie far lower, so any formation energy below may be far too high, and any charge beyond those that were calculated is a guess. As the Fermi level rises through the gap, the defect's charge goes from +1 to 0. (+1/0) is shallow: no deeper state of its electron was found, and a hydrogen-like model with a calculated band mass of 0.16 free-electron masses binds it by under 0.01 eV.", "At a charge of +1, it has 5 S at 2.86 to 3.16 Å, where Ag had 4 S at 2.57 to 2.60 Å, and lies 0.5 Å off the site.", "Formation energy, not settled: 0.83 eV with the Fermi level in mid-gap (0.01 eV at the valence-band top and 1.64 eV at the conduction-band bottom), under the conditions of growth that favour the defect most, with chemical potentials, counted from the elements at 0 K, of −4.73 eV for Sr and 0.00 eV for Ag, in equilibrium with elemental Ag, solid AgBS₂ (structure by analogy) and solid SrB₂S₄ from the Materials Project. These energies put the crystal 29 meV per atom above its competing phases of other formulas, which is within the functional's error, so it is taken as level with them, which narrows the chemical potentials' range or fixes them.", "At a charge of −1 at least one starting structure didn't settle, or rearranged the whole cell, and is left out. At a charge of −1 the extra electrons spread widely from each of the search's usual starting structures that settled in PBEsol, whose conduction band lies too low. So four distorted starting structures were relaxed again at a k-point where that band lies 0.38 eV higher. The lowest structure that kept those electrons localised is the best at that charge back at the usual k-point, but its distortion reaches too far for this cell. A DX centre isn't ruled out.", "These further numbers aren't settled. A state at a charge of −1 isn't counted, since the whole cell rearranged. If it is counted, then by r²SCAN's own states, at +1 and −1, the uncounted state at a charge of −1 misses being stable by 0.21 eV."], "on_the_method": {"known_error": "Twenty donors' levels were 0.15 eV from measured ones on average, but the seven deeper than 0.1 eV were 0.4 off and the worst 1.4; formation energies were 0.5 eV off for Schottky and Frenkel pairs, nearly all in halides, and a like calculation of neutral oxygen vacancies was 0.8 eV off."}}, "run_times": {"this_property": ["Our DFT code, r²SCAN single point (16 atoms, 36 k-points): 16 s on 4 vCPUs (Intel Xeon 6975P-C).", "Our DFT code, HSE06 single point with band energies (16 atoms, 54 k-points, bands at 2 k-points): 3.2 min on 16 vCPUs (AMD EPYC).", "Our DFT code, r²SCAN single point with band energies (16 atoms, 64 k-points, bands at 4 k-points): 21 s on 4 vCPUs (AMD EPYC).", "Our DFT code, r²SCAN DFPT Γ-point phonons, permittivity and Born charges with their ground state (16 atoms, 72 k-points, 294-point k-mesh for the density and further k-points of its own for the field's response): 2.9 min on 16 vCPUs (AMD EPYC).", "Our DFT code, r²SCAN DFPT Γ-point phonons with their ground state (16 atoms, 256 k-points): 3.3 min on 16 vCPUs (AMD EPYC).", "pydefect, finite-size charge corrections, 15 runs: 3 s each on 4 vCPUs (AMD EPYC), summing to 45 s.", "Its runs, timed or not, include those on the perfect crystal, and any on an element, but not those behind its hull of competing phases."]}}